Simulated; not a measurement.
{"step": "HCl* → Cl* + H*", "covered_by": "CO*, 8 in the cell, or 7.9 a nm²", "face": "Rh(111)", "about": "Part of a network of reactions for the thermal atomic layer deposition of Rh on itself. The slab was cut from the crystal at rev-vdW-DF2's lattice (a = 3.811 Å), and is 6.6 Å thick, with its lowest 50% of atoms held. In rev-vdW-DF2's tests of this slab with Cl, CO and an adatom, a finer k-mesh than the energies' moved an energy of adsorption by up to 0.01 eV (0.6%), a wider cell (where the site was the same) by 0.04 eV (2.1%), and more held layers by 0.06 eV (3.0%), where the percentages are of those energies' mean size. The clean slab has no moment in rev-vdW-DF2, but r²SCAN+rVV10 has a magnetic state that is 3 meV an atom lower, which isn't used.", "method": "Plane-wave PAW DFT in our DFT code. rev-vdW-DF2 made the structures and vibrations, from starts that learned potentials proposed, and r²SCAN+rVV10, optB88-vdW and RPBE are single points on those structures. optB88-vdW is close kin to rev-vdW-DF2, so their agreement shows little. RPBE has no dispersion, so it binds large fragments too weakly, to the slab and to each other. A star marks what is adsorbed. Energies are electronic, with no zero-point energy unless they say so. PET-MAD ran with D3 dispersion. The slab is Rh64, with its lowest 32 atoms held, in a cell of 1.01 nm² by 22.5 Å, with a dipole correction. Its k-mesh is 2×2 shifted for structures and 3×3 shifted for energies, which are extrapolated from a Gaussian smearing of 0.2 eV. Each energy had a search for lower electronic states. rev-vdW-DF2's also tested for a magnet, and the other methods have spin only where it found one. In a bond or a structure the slab's atoms are marked (s) and the layer's (l), and z is from the slab's highest atom under the layer alone. Atoms count as bonded within 1.22 times the sum of their covalent radii plus 0.1 Å, and hollows of different stacking aren't told apart. Wavenumbers are with the slab held still, so by the reduced mass the stretch of a bond to one of its atoms is too low, by up to about half where that atom is much the lighter. The layer is held still too, so the stretch of a heavy atom's bond to one of its light atoms can be several times too low. The layer's copies are spectators, and whatever the equation names is added to them. Every structure has that same count, which stay whole on the slab but are arranged anew, and its energy is taken against the layer alone, as its own search arranged it, which needn't be the lowest way. What is added can squeeze the spectators into the rest of a small cell, which can cost more than on a wide face at this coverage. Only a metal atom that is added, bare or in a complex, may bond to spectators, and not if one of its ligands is their like. Any other bond to one counts as another species, and so as another step. Whether such a layer would form, or last at a process's temperature, isn't tested here. Each reactant and product is at its lowest found, in a cell of its own with the whole layer.", "the_layer_alone_in_rev-vdW-DF2": {"copies_by_their_bonds": {"C to 3 Rh": 8}}, "search": "The learned potential PET-MAD began 18 scans and 40 guesses with the bonds half made, tried tops in 32 further arrangements of the spectators, and refined the lowest. DFT tried 3 of its lowest paths, and a lower one may exist. Moves between sites, of the spectators too, are taken to be faster than the step.", "known_errors": ["Against 15 barriers of small molecules on Ru, Rh, Ir and NiAl, derived from measurements (three are those of functionals that match molecular beams, one of them RPBE), the mean absolute error was 0.41 eV (46% of the mean size) in rev-vdW-DF2, 0.50 (55%) in r²SCAN+rVV10, 0.35 (39%) in optB88-vdW and 0.16 (18%) in RPBE. On average rev-vdW-DF2 put the 7 from the gas 0.56 eV (77%) too low, the 5 splittings on the surface 0.29 eV (31%) too low and the 3 recombinations 0.28 eV (22%) too high. In rev-vdW-DF2, 29 differences between them of over 0.2 eV (0.87 on average) were 58% off, and 86% had the right sign. So rev-vdW-DF2 missed our pass mark (0.2 eV and 25%, with differences under 50% off and 85% right in sign). RPBE met it. Trends between faces are barely tested. No measured case had a halogen, a precursor or a large ligand, or was on Mo or a silicide.", "That check is of clean faces. Among spectators only two values were checked, water's binding among O on Ru and CO's barrier to burning among O on Rh (with 0.44 of a layer, against the measured 0.5), and the mean absolute error was 0.18 eV (20% of the mean size) in rev-vdW-DF2, 0.33 (37%) in r²SCAN+rVV10, 0.18 (21%) in optB88-vdW and 0.27 (30%) in RPBE. These are too few for a pass.", "A lower arrangement may exist. A fragment that is no step's reactant has seldom had such a start.", "Of 161 random states and tops on covered faces, a search twice as long from another seed found one lower by over 0.1 eV for 29 (18%), by 1.12 eV at most, and only a higher one for 25. It found one for 1 of the 2 that had none.", "In 14 random cases with no spin in the narrower cells, VASP's r²SCAN+rVV10 gave the saddles' heights over their two ends within 0.008 eV of this program's on average (1.0% of their mean size), and 0.04 eV at worst."], "outcome": "The top is a saddle that was converged on DFT's forces, with a negative curvature along its mode. DFT relaxations from its two sides gave the structures before and after it. Those could stop at 0.05 eV/Å, so either may be a shelf and no true minimum.", "top_above_the_reactants_eV": {"covered": {"rev-vdW-DF2": 0.17, "r²SCAN+rVV10": 0.17, "optB88-vdW": 0.18, "RPBE": 0.21, "range": "0.04 eV, 22% of their mean size (0.01 eV without RPBE)"}, "clean": {"rev-vdW-DF2": 0.0, "r²SCAN+rVV10": 0.0, "optB88-vdW": 0.0, "RPBE": 0.0}}, "top_above_the_free_molecule_eV": {"covered": {"rev-vdW-DF2": -0.08, "r²SCAN+rVV10": -0.29, "optB88-vdW": -0.13, "RPBE": 0.74, "range": "1.03 eV, 332% of their mean size (0.21 eV without RPBE)", "signs": "differ, but only by RPBE's"}, "clean": {"rev-vdW-DF2": -0.32, "r²SCAN+rVV10": -0.44, "optB88-vdW": -0.34, "RPBE": 0.16}}, "top_above_the_products_eV": {"covered": {"rev-vdW-DF2": 0.91, "r²SCAN+rVV10": 1.14, "optB88-vdW": 0.96, "RPBE": 0.93, "range": "0.23 eV, 23% of their mean size (0.23 eV without RPBE)"}, "clean": {"rev-vdW-DF2": 1.52, "r²SCAN+rVV10": 1.73, "optB88-vdW": 1.44, "RPBE": 1.28}}, "reaction_energy_eV": {"covered": {"rev-vdW-DF2": -0.74, "r²SCAN+rVV10": -0.97, "optB88-vdW": -0.77, "RPBE": -0.72, "range": "0.25 eV, 31% of their mean size (0.23 eV without RPBE)", "signs": "agree"}, "clean": {"rev-vdW-DF2": -1.52, "r²SCAN+rVV10": -1.73, "optB88-vdW": -1.43, "RPBE": -1.29}}, "rise_of_the_top_from_the_clean_face_eV": {"rev-vdW-DF2": 0.24, "r²SCAN+rVV10": 0.15, "optB88-vdW": 0.21, "RPBE": 0.58, "range": "0.43 eV, 146% of their mean size (0.09 eV without RPBE)", "signs": "agree"}, "rates": {"about": "By transition-state theory, at kT/h over the highest in free energy of the top and the two sides, with no tunnelling, diffusion or count of equivalent paths. Where two fragments meet, a constant is per site, and is to be multiplied by both coverages. The adsorbate's atoms vibrate harmonically on a rigid slab, with imaginary modes and those under 50 cm⁻¹ raised to that, which understates the entropy of what is loosely bound. They leave out the layer's own vibrations and the entropy of its arrangements.", "°C": [200, 300, 400], "forward": {"rev-vdW-DF2_zero_point_change_to_the_top_eV": -0.1, "rev-vdW-DF2_prefactor_over_the_top_at_300_°C_per_s": "5.5e+12", "log10_rate_constant_per_s": {"rev-vdW-DF2": [12.0, 12.2, 12.3], "r²SCAN+rVV10": [12.0, 12.2, 12.3], "optB88-vdW": [11.8, 12.0, 12.2], "RPBE": [11.5, 11.8, 12.0], "range": [0.5, 0.4, 0.3], "range_without_RPBE": [0.2, 0.2, 0.1]}}, "backward": {"rev-vdW-DF2_zero_point_change_to_the_top_eV": -0.07, "rev-vdW-DF2_prefactor_over_the_top_at_300_°C_per_s": "1.9e+13", "log10_rate_constant_per_s": {"rev-vdW-DF2": [4.2, 5.9, 7.1], "r²SCAN+rVV10": [1.8, 3.9, 5.3], "optB88-vdW": [3.8, 5.5, 6.7], "RPBE": [4.1, 5.7, 6.9], "range": [2.4, 2.0, 1.8], "range_without_RPBE": [2.4, 2.0, 1.8]}}, "from_the_gas": {"about": "Of an ideal gas that is trapped at every collision, and then either leaves or takes this step, on 15 sites a nm². It assumes a free way to where the path begins, which may be a ready hole in the layer, so the real chance may be orders of magnitude lower.", "collisions_per_site_and_s_at_10_Pa": [13000.0, 12000.0, 11000.0], "log10_chance_per_collision_if_the_way_in_is_free": {"rev-vdW-DF2": [-1.2, -1.3, -1.4], "r²SCAN+rVV10": [0.0, -0.1, -0.2], "optB88-vdW": [-0.7, -0.9, -1.0], "RPBE": [-9.9, -8.6, -7.6], "range": [9.9, 8.5, 7.4], "range_without_RPBE": [1.2, 1.2, 1.2]}}}, "in_rev-vdW-DF2": {"apart": {"HCl*": "Cl to 1 Rh", "Cl*": "Cl to 3 Rh", "H*": "H to 3 Rh"}, "along_the_path": {"before": {"eV_against_the_top_on_the_structures_mesh": -0.13, "parting_Cl1–H2_Å": 1.31, "bonded": "Cl to 1 Rh"}, "top": {"eV_against_the_top_on_the_structures_mesh": 0.0, "parting_Cl1–H2_Å": 1.47, "bonded": "Cl to 1 Rh; H to 1 Rh"}, "after": {"eV_against_the_top_on_the_structures_mesh": -0.91, "parting_Cl1–H2_Å": 3.08, "bonded": "Cl to 3 Rh; H to 3 Rh"}}, "at_the_top": {"bonds_to_the_slab_Å": {"Cl1–Rh(s)": [2.46], "H2–Rh(s)": [1.91]}, "own_bonds_Å": {"Cl1–H2": 1.47}, "bader_charge_e": -0.01, "bader_charges_e": {"Cl1": -0.25, "H2": 0.24}, "work_function_eV": {"the_layer_alone": 7.17, "with_it": 6.89}, "wavenumbers_cm-1": "213i 90 127 305 389 1127", "to_the_nearest_spectators_Å": ["H2–C(l) 2.35", "Cl1–O(l) 3.31", "Cl1–O(l) 3.31"], "structure_Å": "Cl1 0.00 0.00 2.34; H2 -0.76 1.03 1.61; Rh(s) 0.02 -0.41 -0.09; Rh(s) -1.32 1.87 0.00; C(l) -1.97 3.03 1.47; O(l) 2.69 -1.92 2.55; O(l) -2.68 -1.92 2.55"}}, "notes": ["The clean face's top is no saddle.", "In RPBE the reactant lies above the free molecule at this structure, so barriers and rates from that state mean little there."], "doubts": ["The barrier to getting through the layer from the gas has no estimate here, and may be what limits this step."], "run_times": ["a search for a fragment's layers with the learned potential PET-MAD (104 atoms): 1,546 s on 16 vCPUs (AMD EPYC).", "anneals by molecular dynamics, and relaxations with a learned potential, and not DFT (80 atoms): 103 s on one shared H100.", "relaxations with a learned potential, and not DFT (80 atoms): 1 s on one shared H100.", "rev-vdW-DF2 relaxation of a slab in our DFT code, 4 runs (80 atoms): 43 to 122 s each on 16 vCPUs (AMD EPYC).", "rev-vdW-DF2 single point on a slab in our DFT code, with a search for lower electronic states, 4 runs (80 to 82 atoms): 22 to 773 s each on 16 vCPUs (AMD EPYC, Intel Xeon).", "a search for a fragment's poses with the learned potential PET-MAD (66 atoms): 140 s on 16 vCPUs (AMD EPYC).", "a search for a step's saddles with the learned potential PET-MAD, 2 runs (66 to 82 atoms): 842 to 1,580 s each on 16 vCPUs (AMD EPYC, Intel Xeon).", "a search for a fragment's poses among spectators with the learned potential PET-MAD (82 atoms): 350 s on 16 vCPUs (AMD EPYC).", "rev-vdW-DF2 search for a saddle and its ends in our DFT code, with the learned potential PET-MAD choosing the steps (82 atoms): 698 s on 16 vCPUs (AMD EPYC).", "r²SCAN+rVV10 single point on a slab in our DFT code, with a search for lower electronic states, 2 runs (80 to 82 atoms): 198 to 326 s each on 16 vCPUs (AMD EPYC, Intel Xeon).", "optB88-vdW single point on a slab in our DFT code, with a search for lower electronic states, 2 runs (80 to 82 atoms): 42 to 57 s each on 16 vCPUs (AMD EPYC).", "RPBE single point on a slab in our DFT code, with a search for lower electronic states, 2 runs (80 to 82 atoms): 61 s each on 16 vCPUs (AMD EPYC, Intel Xeon).", "rev-vdW-DF2 force constants of an adsorbate by finite differences in our DFT code (82 atoms): 150 s on 16 vCPUs (AMD EPYC)."]}